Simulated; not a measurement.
{"formula": "C10H17AuCuN6O", "space_group": "P-1", "property": "relaxed structure and formation energy", "method": {"name": "r²SCAN+rVV10", "program": "dft", "known_error": "On molecular and organic crystals with hydrogen in our tests, none with a Hubbard U, it put 14 formation energies 0.1 eV per atom below their measured enthalpies, and made volumes 5% too small, on average. Its competing phases and elements may have used any of our builds. Put on one zero, their energies agreed within 0.13 meV per atom in nine of ten, but about one magnetic run in fifty ended in another state."}, "notes": ["The values with spin–orbit coupling rest on a further run, with no atom moved and the spins started along c. All the others leave it out.", "The hull is built from a list of measured and predicted phases of these elements, in the same method. Most of those were relaxed by a learned potential and then loosely by DFT, which in a few left the potential's cell as it was.", "In our tests the cohesive energies of 22 transition metals missed by 0.4 eV per atom on average, and a compound carries its elements' errors in proportion.", "The formation energy leaves out zero-point energy, which matters with so much hydrogen.", "The cohesive energy is relative to free atoms, and not to free molecules.", "An organic compound can lie far above the hull and still keep, since its bonds change only over high barriers.", "The groups are judged by their atoms' distances, and leave out bonds to metals.", "A label such as C1 counts that element's sites, in the structure's order.", "Our list of phases has no other structure of this formula, so none was compared.", "r²SCAN binds monovalent Cu in oxides too weakly against divalent Cu and the metal, by about 0.1 eV for each Cu atom in our test against measurement. So it makes Cu₂O unstable against CuO and Cu, though the real one is stable.", "Its gap is called direct or indirect in the zone of the magnetic cell, which is twice as large as the crystal's primitive cell and folds its bands.", "Without a U, the gap in r²SCAN+rVV10 of a compound with moments on an open d shell can be several times too narrow.", "r²SCAN+rVV10 can choose the wrong magnetic order, or give one to a crystal that really has none."], "caution": "Some of these results are doubtful; see the notes after them.", "structure": {"cell": {"a": 8.229, "b": 9.976, "c": 10.027, "alpha": 66.08, "beta": 77.47, "gamma": 80.81}, "sites": [["Cu", "2i", 0.0142, 0.3379, 0.0695], ["Au", "2i", 0.2794, 0.4268, 0.5315], ["C", "2i", 0.0398, 0.9617, 0.788], ["C", "2i", 0.1027, 0.0551, 0.2755], ["C", "2i", 0.1332, 0.6138, 0.4922], ["C", "2i", 0.1439, 0.3488, 0.733], ["C", "2i", 0.2576, 0.82, 0.929], ["C", "2i", 0.2539, 0.8085, 0.6961], ["C", "2i", 0.2864, 0.2384, 0.2413], ["C", "2i", 0.3167, 0.1339, 0.0584], ["C", "2i", 0.4196, 0.2359, 0.583], ["C", "2i", 0.4196, 0.5028, 0.3306], ["O", "2i", 0.1556, 0.5001, 0.992], ["N", "2i", 0.0398, 0.7165, 0.4785], ["N", "2i", 0.067, 0.3037, 0.8509], ["N", "2i", 0.1478, 0.8223, 0.8299], ["N", "2i", 0.1954, 0.1816, 0.1658], ["N", "2i", 0.4986, 0.1242, 0.619], ["N", "2i", 0.5086, 0.5414, 0.2179], ["H", "2i", 0.0076, 0.0161, 0.1118], ["H", "2i", 0.0555, 0.078, 0.3752], ["H", "2i", 0.112, 0.0532, 0.7088], ["H", "2i", 0.1822, 0.8294, 0.0289], ["H", "2i", 0.1779, 0.8076, 0.6205], ["H", "2i", 0.1866, 0.9547, 0.3059], ["H", "2i", 0.1963, 0.2786, 0.3166], ["H", "2i", 0.2521, 0.4912, 0.9204], ["H", "2i", 0.2523, 0.0908, 0.0022], ["H", "2i", 0.3383, 0.911, 0.8716], ["H", "2i", 0.3335, 0.7156, 0.9608], ["H", "2i", 0.3333, 0.9005, 0.6397], ["H", "2i", 0.3327, 0.7059, 0.7284], ["H", "2i", 0.3552, 0.3297, 0.159], ["H", "2i", 0.3716, 0.1507, 0.3037], ["H", "2i", 0.3819, 0.2275, 0.9759], ["H", "2i", 0.4061, 0.0479, 0.1171]], "relaxed_in": "r²SCAN+rVV10", "before_relaxation": {"source": "a measured one from the Crystallography Open Database", "space_group": "P-1", "cell": {"a": 8.465, "b": 10.274, "c": 10.468, "alpha": 64.35, "beta": 76.27, "gamma": 79.26}, "sites": [["Cu", "2i", 0.0167, 0.3408, 0.0698], ["Au", "2i", 0.279, 0.4234, 0.5336], ["C", "2i", 0.0284, 0.9551, 0.788], ["C", "2i", 0.1057, 0.0596, 0.2722], ["C", "2i", 0.139, 0.6101, 0.4912], ["C", "2i", 0.1491, 0.3487, 0.7315], ["C", "2i", 0.2414, 0.818, 0.9262], ["C", "2i", 0.2453, 0.8046, 0.7038], ["C", "2i", 0.2733, 0.2399, 0.2444], ["C", "2i", 0.3197, 0.1455, 0.0658], ["C", "2i", 0.4145, 0.2329, 0.5835], ["C", "2i", 0.4146, 0.4978, 0.3375], ["O", "2i", 0.1513, 0.4999, 0.9873], ["N", "2i", 0.0515, 0.7133, 0.473], ["N", "2i", 0.08, 0.3077, 0.8457], ["N", "2i", 0.1374, 0.8184, 0.8309], ["N", "2i", 0.1939, 0.1868, 0.1672], ["N", "2i", 0.491, 0.1251, 0.615], ["N", "2i", 0.4972, 0.5365, 0.2287], ["H", "2i", 0.0185, 0.0257, 0.1292], ["H", "2i", 0.0591, 0.075, 0.357], ["H", "2i", 0.0895, 0.0328, 0.7192], ["H", "2i", 0.1736, 0.825, 0.0099], ["H", "2i", 0.1799, 0.8051, 0.6413], ["H", "2i", 0.1797, 0.9742, 0.2951], ["H", "2i", 0.1915, 0.2683, 0.3096], ["H", "2i", 0.2486, 0.485, 0.9128], ["H", "2i", 0.2688, 0.1104, 0.0168], ["H", "2i", 0.3053, 0.8982, 0.8774], ["H", "2i", 0.3114, 0.7304, 0.9531], ["H", "2i", 0.3112, 0.8833, 0.6547], ["H", "2i", 0.3133, 0.7159, 0.7332], ["H", "2i", 0.3302, 0.321, 0.1773], ["H", "2i", 0.3478, 0.1653, 0.2964], ["H", "2i", 0.3744, 0.2278, 0.9981], ["H", "2i", 0.3964, 0.0717, 0.1154]]}}, "values": {"formation_energy_eV_per_atom": -0.014, "energy_above_hull_meV_per_atom": 291, "cohesive_energy_eV_per_atom": 4.36, "band_gap_eV": 1.8, "gap_is_direct": true, "least_direct_gap_eV": 1.8, "density_g_per_cm3": 2.26, "volume_Å3_per_atom": 10.17, "magnetic_order": "antiferromagnetic", "kind_of_order_is_decided_in_this_method": true, "net_moment_μB_per_formula_unit": 0.0, "formation_energy_with_spin_orbit_eV_per_atom": -0.017, "band_gap_with_spin_orbit_eV": 1.79, "covalent_groups_of_non_metals_per_formula_unit": {"C6H16N2": 1, "CN": 4, "OH": 1}, "dimensions_of_bonding": 0, "is_polar": false, "nearest_neighbours_Å": {"O–H": 0.97, "C–H": 1.09, "C–N": 1.16, "Cu–O": 1.94, "Au–C": 1.99}, "neighbours": {"Cu": "2 O at 1.94 and 1.95 Å and 3 N (1 at 2.03, 1 at 2.06 and 1 at 2.29 Å) [CuO₂N₃ square pyramid]", "Au": "4 C (2 at 1.99 and 2 at 2.00 Å) [AuC₄ square]", "C1 and C2": "2 H at 1.09 Å (107 to 108° apart), 1 N at 1.48 Å and 1 C at 1.51 Å (N–C–C 109°)", "C3, C4, C9 and C10": "1 N at 1.16 Å and 1 Au at 1.99 to 2.00 Å (N–C–Au 175 to 179°)", "C5, C6, C7 and C8": "3 H at 1.09 to 1.10 Å and 1 N at 1.47 to 1.48 Å", "O": "1 H at 0.97 Å and 2 Cu at 1.94 and 1.95 Å (Cu–O–Cu 99°)", "N1, N5 and N6": "1 C at 1.16 Å", "N2": "1 C at 1.16 Å and 1 Cu at 2.29 Å (C–N–Cu 141°)", "N3 and N4": "3 C at 1.47 to 1.48 Å and 1 Cu at 2.03 to 2.06 Å", "H1, H2, H3, H4, H5, H6, H7, H9, H10, H11, H12, H13, H14, H15, H16 and H17": "1 C at 1.09 to 1.10 Å", "H8": "1 O at 0.97 Å, facing 1 N at 2.21 Å (O–H···N 172°)"}, "shortest_distances_of_other_pairs_Å": {"Cu–Cu": 2.95, "Au–Au": 3.96}, "lowest_mixture_of_other_formulas": [{"formula": "NH3", "space_group": "P2_13", "share_of_atoms": 0.5, "formation_energy_eV_per_atom": -0.365, "structure_is_from": "the Materials Project"}, {"formula": "C", "share_of_atoms": 0.257}, {"formula": "NH4CH2O2N", "space_group": "Ibam", "share_of_atoms": 0.153, "formation_energy_eV_per_atom": -0.731, "structure_is_from": "the Materials Project"}, {"formula": "CuAu", "space_group": "P4/mmm", "share_of_atoms": 0.056, "formation_energy_eV_per_atom": -0.055, "structure_is_from": "the Materials Project"}, {"formula": "C3H6N6", "space_group": "P2_1/c", "share_of_atoms": 0.035, "formation_energy_eV_per_atom": -0.23}], "energy_above_that_mixture_meV_per_atom": 291}, "measured": ["Measured at 293 K: a = 8.465 Å, b = 10.274 Å, c = 10.468 Å, α = 64.35°, β = 76.27° and γ = 79.26° (Inorganic Chemistry, 2006; COD 4300546). The relaxed volume is 7.7% smaller. In the measured cell, the relaxed fractional coordinates put every atom but H within 0.18 Å of its measured place, and every H within 0.37 Å. A measured place of H is often rough, above all where it was found with X-rays, which hardly see H and put it too near the atom that it is bonded to. One C atom's nearest N in the measured crystal lies at 1.13 Å, and in the relaxed one those two lie 1.16 Å apart. Either the calculation or the measurement may be at fault, since published coordinates are often much less sure than the cell."], "notes_on_the_results": {"notes": ["DFT reaches this structure both by itself and after a learned potential has taken the relaxation's first steps. No distortion of lower symmetry was looked for, except any that an order of spins or orbitals brings, so the crystal may be unstable against one.", "Some of its opposed spins lie within one molecule or ion, so they may only be paired there, with no long-range order.", "Its volume ends 8% smaller than in the measured structure from which it began. The calculation leaves out thermal and zero-point expansion.", "Through its 2 O and 3 N, Cu shares an edge with 1 Cu. That count leaves out Au and C.", "The strongest bonds, judged by their lengths, form separate Cu₂Au₂C₂₀O₂N₁₂H₃₄ groups, and the shortest contact between those is N–H at 2.21 Å. Between atoms other than H it is C–N at 3.17 Å.", "The formation energy is relative to fcc Cu, fcc Au, graphite, O₂ molecules, N₂ molecules and H₂ molecules."]}, "run_times": {"relaxation_and_ground_state": ["The learned potential PET-MAD, first guess at the structure, which DFT may not use (72 atoms): 49 s on 4 vCPUs (AMD EPYC).", "r²SCAN+rVV10 single point, 23 runs: from 15 s (72 atoms, 8 k-points, spin-polarised, light settings) to 43 s (144 atoms, 6 k-points, spin-polarised, light settings) on 16 vCPUs (Intel Xeon), summing to 11 min.", "r²SCAN+rVV10 relaxation, 7 runs (spin-polarised): from 51 s (72 atoms, 18 k-points, 2 steps) to 3.3 min (72 atoms, 12 k-points, 10 steps) on 16 vCPUs (Intel Xeon), summing to 14 min.", "r²SCAN+rVV10 single point with band energies, 3 runs (144 atoms, spin-polarised): from 2.5 min (6 k-points, bands at 14 k-points) to 7.0 min (32 k-points, bands at 46 k-points) on 16 vCPUs (Intel Xeon), summing to 15 min.", "r²SCAN+rVV10+SOC single point with band energies (144 atoms, 6 k-points, bands at 14 k-points): 6.0 min on 16 vCPUs (Intel Xeon).", "Together these used 12 vCPU-hours."]}}